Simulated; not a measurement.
{"formula": "La2PtCu5", "space_group": "Cmcm", "property": "Bader charges", "method": {"name": "r²SCAN, with Bader's analysis of the density", "program": "our DFT code", "known_error": "In our tests on over 100 crystals, our DFT code's and VASP's mean charges of an element differed by 0.01 e in the median, and by about 0.3 e at most, in perchlorates, where our DFT code's match a calculation with all the electrons."}, "notes": ["Sites are numbered by element in the order of the structure's list, and are given only where an element's atoms differ by 0.05 e or more.", "A Bader charge is not an oxidation state: in a salt it's usually smaller, and in an alloy it also counts how the atoms share the space.", "Our own script averages the atoms' charges, and gives any maximum of the density on a bond between two like atoms of a non-metal or metalloid to those atoms.", "Electrons between the atoms, as in an electride, count as an atom's unless the density has a maximum there.", "The values leave out spin–orbit coupling."], "values": {"mean_charges_e": {"La": 1.53, "Pt": -1.43, "Cu": -0.33}, "charges_of_unlike_sites_e": {"La1": 1.59, "La2": 1.47, "Cu1": -0.18, "Cu2": -0.38, "Cu3": -0.34}, "mean_basin_volumes_Å3": {"La": 21.0, "Pt": 27.5, "Cu": 15.5}}, "structure": {"cell": {"a": 4.165, "b": 15.731, "c": 8.978}, "sites": [["La", "4a", 0, 0, 0], ["La", "4c", 0, 0.2017, 0.25], ["Pt", "4c", 0, 0.5611, 0.25], ["Cu", "4c", 0, 0.3955, 0.25], ["Cu", "8f", 0, 0.1771, 0.6173], ["Cu", "8f", 0, 0.3378, 0.5119]], "relaxed_in": "r²SCAN", "starting_structure": "a calculated one from the Alexandria database"}, "ground_state": {"method": "r²SCAN", "program": "our DFT code", "energy_above_hull_meV_per_atom": 59, "magnetic_order": "none"}, "run_times": {"this_property": ["Our DFT code, r²SCAN single point with Bader charges (16 atoms, 288 k-points): 24 s on 16 vCPUs (AMD EPYC)."]}}